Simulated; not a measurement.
{"formula": "Ag3In", "space_group": "Pm-3m", "property": "surface energy and work function", "of": {"face": "(1 1 0)", "terminations": ["AgIn, with 2 Ag at 1.48 Å beneath it as cut", "2 Ag, with AgIn at 1.48 Å beneath it as cut"]}, "method": {"name": "r²SCAN on a slab", "program": "dft", "known_error": "In our r²SCAN tests, work functions were 0.2 eV too low on average and up to 0.7 (37 faces of 16 crystals), and five elements' mean surface energies within 21% of measurement; compounds' are untested."}, "notes": ["The surface stress is rough: in our test on one face of a metal, it went from 0.8 to 1.9 N/m with the mesh and the thickness.", "The cut breaks 24.2 Ag–Ag (2.96 Å) and 24.2 Ag–In (2.96 Å) bonds per nm², for the two new faces together.", "The slab's two sides differ, so its energy and stress are their means, and any pair of numbers is in the order of the terminations.", "The slab is bare and stoichiometric. A learned potential (PET-OMat) chose its cut and starting positions, from which r²SCAN relaxed it, with its middle held. A reconstruction may have been missed, and no other thickness was tried.", "The remaining notes are on the crystal's structure and ground state.", "A real form can lie above another if it is made at high pressure or temperature. DFT can also misrank two forms, as r²SCAN puts rutile above anatase, and hcp Co above bcc."], "caution": "The crystal's structure or ground state is in some doubt; see the notes after the results.", "values": {"mean_surface_energy_J_per_m2": 0.92, "work_function_eV": [4.21, 4.1], "mean_tensile_surface_stress_averaged_over_directions_N_per_m": 0.9, "outer_atoms_move_out_from_slab_middle_A": [{"Ag": -0.1, "In": 0.08}, {"Ag": -0.16}]}, "structure": {"cell": {"a": 4.186}, "sites": [["Ag", "3c", 0, 0.5, 0.5], ["In", "1a", 0, 0, 0]], "relaxed_in": "r²SCAN", "starting_structure": "a measured one from the Crystallography Open Database", "slab": {"atoms": 20, "thickness_A": 14.8, "surface_cell": {"a": 4.19, "b": 5.92, "gamma": 90.0}}}, "ground_state": {"method": "r²SCAN", "program": "dft", "energy_above_hull_meV_per_atom": 13, "magnetic_order": "none"}, "notes_on_the_results": {"notes": ["Another cut of this face gives 0.87 J/m².", "Another cut of this face gives 0.91 J/m².", "The remaining notes are on the crystal's structure and ground state.", "The crystal lies 13 meV per atom above another structure of this formula, one built by analogy with a form of Au₃In, in space group Pmmn."]}, "run_times": {"this_property": ["The learned potential PET-OMat, screening and relaxations of candidate slabs, 3 runs (at most 112 atoms): from 26 s (1 face) to 71 s (8 faces) on 16 vCPUs (AMD EPYC), summing to 2.1 min.", "r²SCAN relaxation in a fixed cell, 6 runs (cell with vacuum): from 21 s (24 atoms, 49 k-points, 3 steps) to 5.2 min (40 atoms, 35 k-points, 3 steps) on 16 vCPUs, summing to 14 min.", "r²SCAN single point, 5 runs (cell with vacuum): from 30 s (24 atoms, 100 k-points) to 3.2 min (40 atoms, 70 k-points) on 16 vCPUs, summing to 9.0 min.", "r²SCAN single point, 6 runs: from 8 s (4 atoms, 2,704 k-points) to 48 s (16 atoms, 169 k-points, cell with vacuum) on 4 vCPUs (AMD EPYC), summing to 2.7 min.", "Together these used 6.8 vCPU-hours.", "These runs were for 6 cuts of its faces together."]}}